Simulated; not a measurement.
{"formula": "CaNi4P2", "space_group": "P4_2/mnm", "property": "electric field gradients and quadrupole couplings", "method": {"name": "r²SCAN", "program": "our DFT code", "known_error": "In our tests on 74 crystals, 83 quadrupole couplings of various elements lay typically 10% from the measured ones, and within 25% four times in five, though small ones can be far off."}, "notes": ["The gradients are for atoms at rest. Vzz is the tensor's principal value of largest size. A coupling is the size of eQVzz/h, for the isotope's tabulated quadrupole moment Q (Stone, IAEA, INDC(NDS)-0833, 2021).", "The gradient at Ni is less sure than the known error says. In our repeats of gradients over 0.3 × 10²¹ V/m² that passed our other checks, our DFT code's and VASP's sizes differed by over a quarter at 17 of 48 sites of Ni and 12 of 44 of Ir, against 4% of all others."], "caution": "Some of these results are doubtful; see the notes after them.", "values": {"sites": {"Ca": {"Vzz_1e21_V_per_m2": -1.76, "asymmetry": 0.15, "Vzz_axis": "at right angles to c (towards a neighbouring P)", "isotope": "43Ca", "quadrupole_coupling_size_MHz": 1.74, "highest_NQR_line_MHz": 0.372}, "Ni": {"Vzz_1e21_V_per_m2": -1.79, "asymmetry": 0.69, "isotope": "61Ni", "quadrupole_coupling_size_MHz": 7.0, "highest_NQR_line_MHz": 3.77}, "P": {"Vzz_1e21_V_per_m2": 1.86, "asymmetry": 0.31}}}, "structure": {"cell": {"a": 7.124, "c": 3.51}, "sites": [["Ca", "2a", 0, 0, 0], ["Ni", "8i", 0.1656, 0.5813, 0], ["P", "4f", 0.2759, 0.2759, 0]], "relaxed_in": "r²SCAN", "starting_structure": "a calculated one, made by putting other elements into a structure from the Materials Project or the Crystallography Open Database and relaxing it with the learned potential PET-OMat"}, "ground_state": {"method": "r²SCAN", "program": "our DFT code", "energy_above_hull_meV_per_atom": 17, "magnetic_order": "none"}, "notes_on_the_results": {"notes": ["At Ni and P, a coarser mesh of k-points may change the gradient by up to a quarter, or by 0.04 × 10²¹ V/m² where it is small."]}, "run_times": {"this_property": ["Our DFT code, r²SCAN single point with electric field gradients (14 atoms, 1,078 k-points): 11 s on 16 vCPUs (AMD EPYC).", "Our DFT code, r²SCAN single point with electric field gradients (14 atoms, 504 k-points): 26 s on 4 vCPUs (AMD EPYC).", "Together these used 4.7 vCPU-minutes."]}}